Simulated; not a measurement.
{"formula": "CaIrIn2Ga2", "space_group": "Pmma", "property": "orbital make-up of the electronic states", "method": {"name": "r²SCAN, with Löwdin's projections of the states", "program": "our DFT code", "known_error": "In our tests on 61 crystals, our DFT code and VASP agreed within 0.05 eV on a centre and 1 point on a share nine times in ten, but another choice of orbitals often changes a share by 10 to 60% of itself, and typically moves a centre by 0.1 eV, or by 0.3 for an early metal's d and 0.7 for a metal's p."}, "notes": ["Our DFT code projects the states on free atoms' orbitals, made orthogonal by Löwdin's method, and our own script averages over energy, so counts and shares are approximate.", "A shell's centre is the mean energy of the middle 80% of its filled states, over all its element's atoms, and its marks are the means around their 10% and 90% points. Its count includes its share of the bonds, so a formally empty shell has one too.", "Energies are from the Fermi level, and states are counted down to −12 eV, or −17 for In 5s, In 5p, Ga 4s and Ga 4p. A shell may have gaps between its marks, so its centre is a mean and needn't be a level. Weight in a distant band can pull a mark far out, and the centre too.", "Densities of states are of both spins, and are converged to about 5%, except beside narrow peaks and in dips. Those at the Fermi level are averaged over about 0.1 eV, so beside a steep edge they take in its tail.", "The rest of the states lies in shells that aren't named, such as most elements' outer s, or in no orbital, as between the atoms. Most metals' empty p shells aren't projected on, so their neighbours' counts and shares take in part of that weight.", "The empty d shell of Ca is projected on for the shares, and not for the counts.", "The d shell of Ca is wide enough to take in part of the neighbours' states, so its weight at the Fermi level can be too high.", "These states are calculated without spin–orbit coupling, which would split In 5p and Ir 5d."], "values": {"filled_shells": {"Ir 5d": {"electrons_per_atom": 8.1, "centre_eV": -3.03, "lower_mark_eV": -5.0, "upper_mark_eV": -1.3}, "In 5s": {"electrons_per_atom": 1.1, "centre_eV": -5.74, "lower_mark_eV": -8.7, "upper_mark_eV": -2.3}, "In 5p": {"electrons_per_atom": 2.3, "centre_eV": -2.9, "lower_mark_eV": -7.4, "upper_mark_eV": -0.6}, "Ga 4s": {"electrons_per_atom": 1.1, "centre_eV": -6.55, "lower_mark_eV": -9.8, "upper_mark_eV": -2.4}, "Ga 4p": {"electrons_per_atom": 2.1, "centre_eV": -3.74, "lower_mark_eV": -8.2, "upper_mark_eV": -0.7}}, "states_at_the_fermi_level_per_eV_per_atom": 0.2, "mean_states_per_eV_per_atom_in_ranges_from_the_fermi_level": {"−1.5 to 0 eV": 0.46, "−0.3 to 0 eV": 0.26, "0 to 0.3 eV": 0.17, "0 to 1.5 eV": 0.23}, "shares_at_the_fermi_level_percent": {"In 5p": 33, "Ga 4p": 25, "Ir 5d": 17, "Ca 3d": 14, "Ga 4s": 5, "In 5s": 3, "the rest": 4}, "states_at_the_fermi_level_per_eV_per_atom_of_its_element": {"Ca 3d": 0.16, "Ir 5d": 0.2, "In 5s": 0.016, "In 5p": 0.2, "Ga 4s": 0.03, "Ga 4p": 0.15}}, "structure": {"cell": {"a": 8.328, "b": 4.146, "c": 7.167}, "sites": [["Ca", "2e", 0.25, 0, 0.3876], ["Ir", "2e", 0.25, 0, 0.8351], ["In", "4j", 0.0568, 0.5, 0.6963], ["Ga", "2a", 0, 0, 0], ["Ga", "2f", 0.25, 0.5, 0.0653]], "relaxed_in": "r²SCAN", "starting_structure": "a calculated one from the Open Quantum Materials Database"}, "ground_state": {"method": "r²SCAN", "program": "our DFT code", "energy_above_hull_meV_per_atom": 3, "magnetic_order": "none"}, "notes_on_the_results": {"notes": ["Within 1.5 eV of the Fermi level the density of states, per eV and atom and averaged over about 0.1 eV, is highest (0.61) at +1.45 eV. Within 1.5 eV of the Fermi level it is lowest (0.11) at +0.80 eV."]}, "run_times": {"this_property": ["Our DFT code, r²SCAN single point with density of states, 2 runs (12 atoms, 225 k-points, 1,152-point k-mesh for the density of states): 28 to 31 s each on 16 vCPUs (AMD EPYC).", "Of these, the runs added for the analysis of the shells (methods run: r²SCAN) used 7.5 vCPU-minutes.", "Of these, the runs added for the analysis of the Fermi level (methods run: r²SCAN) used 8.3 vCPU-minutes.", "A calculation may also rest on runs that weren't added for it."]}}